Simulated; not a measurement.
{"formula": "CuBC4N4", "space_group": "P-43m", "property": "second-order optical susceptibility", "method": {"name": "r²SCAN perturbation theory to third order, for the electrons at low frequency with the ions held", "program": "The DFT code, with our own scripts for the figures over directions", "known_error": "In our tests on 17 crystals with gaps over 1.5 eV in r²SCAN, a main entry was typically 15% from the one measured with infrared light and at worst 3 times it, in NaNO₂, and small entries were far rougher."}, "notes": ["The response has local fields but no excitons, and keeps r²SCAN's own gap, which is about 3.6 eV on its k-mesh, though a mesh can miss the band edges.", "d is half of χ⁽²⁾, in Voigt's notation with x, y and z along a, b and c. Symmetry, and Kleinman's at low frequency, gives the entries that aren't listed, and all change sign in the inverted crystal.", "A powder's d is Kurtz and Perry's root mean square over orientations, which ignores phase matching. The largest d is a size, without its sign.", "Miller's ratio is the powder's d over the cube of the mean linear susceptibility.", "A direction in square brackets is a lattice vector's.", "The remaining notes are on the crystal's structure and ground state.", "The gap in r²SCAN is typically 20 to 30% too narrow, by our tests."], "values": {"powder_d_pm_per_V": 17.2, "largest_d_with_pump_and_harmonic_polarised_alike_pm_per_V": 23.4, "light_polarised_for_that_d": "along [111]", "d_pm_per_V": {"d14": -20.3}, "refractive_index": 1.767, "miller_ratio_pm_per_V": 1.798}, "structure": {"cell": {"a": 5.385}, "sites": [["Cu", "1a", 0, 0, 0], ["B", "1b", 0.5, 0.5, 0.5], ["C", "4e", 0.3303, 0.3303, 0.3303], ["N", "4e", 0.2067, 0.2067, 0.2067]], "relaxed_in": "r²SCAN", "starting_structure": "a measured one from the Crystallography Open Database"}, "ground_state": {"method": "r²SCAN", "program": "dft", "energy_above_hull_meV_per_atom": 492, "magnetic_order": "none"}, "notes_on_the_results": {"notes": ["The CN groups are held in one orientation here. In a real crystal such groups often turn or are disordered, which can average their share of the effect away. Copper's filled 3d levels lie too high in r²SCAN, which often makes the gap far too narrow, so the electrons' response may be several times too large."]}, "run_times": {"this_property": ["r²SCAN DFPT Raman tensors and χ⁽²⁾ with their ground state (10 atoms, 3×3×3 k-mesh, 4×4×4 k-mesh for the density and further k-points of its own for the field's response): 14 s on 16 vCPUs (AMD EPYC)."]}}